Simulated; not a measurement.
{"formula": "TbPdAs", "space_group": "Pnma", "property": "Seebeck coefficient against doping and temperature", "of": {"carriers": "holes"}, "method": {"name": "Boltzmann equation at a constant relaxation time, on HSE06's bands without spin–orbit coupling, as our own script fitted them to its levels and r²SCAN's", "program": "Our DFT code and BoltzTraP2 26.3.1", "known_error": "In our tests on five undoped semimetals at 300 K, it had the wrong sign in two, and missed the measured coefficients by 8 to 79 μV/K, while it gave another, Fe₂VAl, a false gap of about 1 eV. In later tests with our DFT code on ScAs and WSi₂, whose bands overlap by over 1 eV, it had the right signs, and missed their small coefficients by up to 7 μV/K. In our tests on 16 doped crystals with gaps under 1 eV in r²SCAN, it missed 66 measured coefficients by 20 μV/K in the median, and nine in ten by under 70. Those tests were with spin–orbit coupling."}, "notes": ["BoltzTraP2 interpolated the bands from 497 k-points that symmetry leaves distinct, and misses further points near the edges by about 2 meV.", "Each mass is that of one parabolic band with as many holes and the same conductivity or Seebeck coefficient. Those are of the holes alone, and count the undoped crystal's own among them.", "The values without an axis are for grains of all orientations side by side.", "While one sign of carrier conducts, the coefficient depends on how the relaxation time changes with energy, and not on its length. The second set of values has scattering in proportion to the density of states, which in doped crystals missed measurements by more, nearly always falling short, and sometimes had the wrong sign. Among undoped semimetals it had the measured sign in CoSi, NbP, NbAs, TaAs and ScAs, but on r²SCAN's bands not in Fe₂VAl.", "Doping only moves the Fermi level in the static crystal's bands, which is crude at 10²¹ per cm³. Phonon drag and polarons are left out, and whether the crystal can be so doped or so heated isn't calculated.", "The remaining notes are on the crystal's structure and ground state.", "Tb is calculated as trivalent, with its 4f electrons held in the core, so their moment and levels are left out. Its PAW file is pslibrary's, regenerated with an added f projector that was set by agreement with VASP."], "caution": "Some of these results are doubtful; see the notes after them.", "structure": {"cell": {"a": 7.083, "b": 4.133, "c": 7.91}, "sites": [["Tb", "4c", 0.0297, 0.25, 0.1936], ["Pd", "4c", 0.144, 0.25, 0.5631], ["As", "4c", 0.2488, 0.25, 0.8811]], "relaxed_in": "r²SCAN", "starting_structure": "a calculated one from the Materials Project"}, "values": {"net_doping_per_cm3": [1e+18, 1e+19, 1e+20, 1e+21], "seebeck_coefficient_microvolt_per_K": {"300 K": [17, 75, 37, null], "600 K": [0, 22, 67, null], "900 K": [-12, -2, 60, null]}, "seebeck_coefficient_with_scattering_by_density_of_states_microvolt_per_K": {"300 K": [18, 25, 15, null], "600 K": [25, 28, 31, null], "900 K": [37, 38, 39, null]}, "seebeck_coefficient_by_axis_microvolt_per_K": {"a": {"300 K": [63, 80, 28, null], "600 K": [-11, 11, 61, null], "900 K": [-48, -35, 50, null]}, "b": {"300 K": [39, 86, 36, null], "600 K": [25, 43, 66, null], "900 K": [16, 25, 66, null]}, "c": {"300 K": [-63, 34, 44, null], "600 K": [-55, -28, 72, null], "900 K": [-62, -49, 50, null]}}, "conductivity_over_relaxation_time_1e18_per_ohm_m_s": {"300 K": [3.6, 4.3, 14, null], "600 K": [7.3, 7.5, 14, null], "900 K": [11, 11, 14, null]}, "conductivity_over_relaxation_time_by_axis_1e18_per_ohm_m_s": {"a": {"300 K": [1.3, 1.7, 4.3, null], "600 K": [2.4, 2.5, 4.2, null], "900 K": [4.0, 3.9, 4.7, null]}, "b": {"300 K": [6.9, 8.8, 30, null], "600 K": [14, 14, 28, null], "900 K": [21, 21, 28, null]}, "c": {"300 K": [2.6, 2.5, 9.3, null], "600 K": [5.7, 5.5, 9.1, null], "900 K": [9.2, 9.1, 10, null]}}, "undoped_seebeck_coefficient_microvolt_per_K": {"300 K": 8, "600 K": -3, "900 K": -13}, "undoped_seebeck_coefficient_with_scattering_by_density_of_states_microvolt_per_K": {"300 K": 17, "600 K": 25, "900 K": 37}, "undoped_seebeck_coefficient_by_axis_microvolt_per_K": {"a": {"300 K": 57, "600 K": -14, "900 K": -49}, "b": {"300 K": 31, "600 K": 22, "900 K": 15}, "c": {"300 K": -71, "600 K": -58, "900 K": -63}}, "undoped_conductivity_over_relaxation_time_1e18_per_ohm_m_s": {"300 K": 3.6, "600 K": 7.3, "900 K": 11}, "undoped_conductivity_over_relaxation_time_by_axis_1e18_per_ohm_m_s": {"a": {"300 K": 1.2, "600 K": 2.4, "900 K": 4.0}, "b": {"300 K": 6.8, "600 K": 14, "900 K": 21}, "c": {"300 K": 2.6, "600 K": 5.7, "900 K": 9.2}}, "undoped_carriers_of_each_sign_per_cm3": {"300 K": 6e+18, "600 K": 2.1e+19, "900 K": 4.8e+19}, "fermi_level_below_the_valence_band_top_eV": {"300 K": [0.03, 0.06, 0.18, null], "600 K": [0.04, 0.05, 0.17, null], "900 K": [0.06, 0.07, 0.16, null]}, "conductivity_mass_in_electron_masses": {"300 K": [0.087, 0.096, 0.19, null], "600 K": [0.14, 0.15, 0.21, null], "900 K": [0.2, 0.21, 0.25, null]}, "seebeck_mass_in_electron_masses": {"300 K": [0.29, 0.3, 0.27, null], "600 K": [0.31, 0.31, 0.3, null], "900 K": [0.31, 0.31, 0.31, null]}, "highest_power_factor_over_relaxation_time_1e10_W_per_m_K2_s": {"300 K": 4.7, "600 K": 6.2, "900 K": 8.0}, "doping_at_that_power_factor_per_cm3": {"300 K": 3e+19, "600 K": 9e+19, "900 K": 2e+20}, "seebeck_coefficient_at_that_power_factor_microvolt_per_K": {"300 K": 83, "600 K": 69, "900 K": 62}, "overlap_of_these_bands_eV": 0.03}, "ground_state": {"method": "r²SCAN", "program": "our DFT code", "energy_above_hull_meV_per_atom": 0, "magnetic_order_without_4f_moments": "none"}, "notes_on_the_results": {"notes": ["The bands are r²SCAN's, corrected by a fit to HSE06's own levels at 96 k-points. Near the edges the fit misses a point that is left out of it by about 28 meV, on average.", "The bands have an overlap of 0.03 eV, against an overlap of 0.07 eV in r²SCAN. A narrow gap or an overlap can change much with the method, and these results with it. HSE06 was made self-consistent on a thin k-mesh, which can widen a narrow gap by about 0.05 eV. The 4f electrons of Tb are held in the core. That leaves out their moments, which would scatter the carriers, and their levels, which may lie in the gap and trap them.", "Within 0.3 eV of their top, the valence bands have maxima at a point near k = (0.25, 0, 0.02) (2 valleys). Here k is in the reciprocal axes of the conventional cell. Near the conduction band's bottom the fit misses one of HSE06's own levels by 32 meV. Valleys with a barrier of under 15 meV between them count as one.", "These bands leave out spin–orbit coupling, which our DFT code can't give with the PAW files that we made to hold 4f in the core. It would change the coefficient wherever it splits or moves a band's edge. In VASP's r²SCAN, the bands have an overlap of 0.03 eV with it, and an overlap of 0.07 eV without.", "If the real crystal has a gap, even HSE06 may leave it too narrow or closed, since the structure was relaxed without one, which can move the bonds that set it.", "The undoped crystal's own electrons and holes change the coefficient by 10 μV/K or more up to 10¹⁹ per cm³ at 300 K, up to 10²⁰ at 600 K and up to 10²⁰ at 900 K, and the second set's often at heavier doping and lower temperature too. Those values, of which some even have their sign reversed, hang on the overlap, and on giving electrons and holes the same relaxation time.", "The undoped values hang on the overlap, and the coefficient above all on the assumption that electrons and holes have the same relaxation time. At 600 and 900 K the two sets disagree even in its sign, so the bands alone don't settle it.", "A null Seebeck coefficient at one doping is where the Fermi level would lie over 0.5 eV beyond the overlap, which wasn't calculated.", "The highest power factor is sought among the dopings of 10¹⁷ to 10²¹ per cm³ that give the coefficient the carriers' own sign, and leave the Fermi level within 0.5 eV of the overlap. At 300, 600 and 900 K its coefficient is under 100 μV/K in size, so the carriers' own conduction of heat would leave a poor thermoelectric.", "The remaining notes are on the crystal's structure and ground state.", "The ground state's bands, in r²SCAN, touch or overlap only slightly, and that functional can close a real gap."]}, "run_times": {"this_property": ["Our DFT code, r²SCAN single point with band energies, 7 runs (12 atoms, 224 k-points): from 12 s (bands at 47 k-points) to 34 s (bands at 109 k-points) on 16 vCPUs (Intel Xeon), summing to 2.3 min.", "Our DFT code, r²SCAN single point with band energies, 2 runs (12 atoms, 224 k-points, bands at 9 k-points): 40 to 44 s each on 4 vCPUs (Intel Xeon).", "Gaussian-process model of a hybrid's correction to the bands, 5 runs: 1 to 2 s each on 4 vCPUs (Intel Xeon), summing to 9 s.", "Our DFT code, HSE06 single point with band energies, 4 runs (12 atoms, 16 k-points, light settings): from 2.7 min to 5.6 min (both of those: bands at 20 k-points) on 16 vCPUs (Intel Xeon), summing to 17 min.", "BoltzTraP2, band interpolation and Boltzmann transport (12 atoms, 8 bands, 497 irreducible k-points): 12 s on 4 vCPUs (Intel Xeon).", "BoltzTraP2, band interpolation and search for valleys (12 atoms, 8 bands, 497 irreducible k-points): 10 s on 4 vCPUs (Intel Xeon).", "Together these used 5.3 vCPU-hours."]}}